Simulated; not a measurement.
{"material": "Hf₂Ni on 4H-SiC(0001)", "family": "contacts to silicon carbide", "design": {"semiconductor": "4H-SiC", "face": "(0001)", "contact": "Hf2Ni"}, "name": "Hf₂Ni on 4H-SiC(0001)", "semiconductor": "4H-SiC", "semiconductor_face": "(0001)", "contact": "Hf2Ni", "contact_structure": "relaxed from COD 1524523", "contact_space_group": "I4/mcm", "spin": "none, so any magnetic order is left out", "terminating_element": null, "segregated_element": null, "method": "Periodic cells of alternating semiconductor and contact, each with two interfaces and its own orientation of the contact, which takes the strain. The learned potential PET-MAD chose each cell's endings and arrangement. Our DFT code then relaxed all but the semiconductor's middle in r²SCAN (PAW, 480 eV). A barrier joins r²SCAN's Fermi level to the bulk's HSE06 band edges through the electrostatic potential in that middle, with spin–orbit coupling in the valence edge. It is the named face's, and the interface energy is the mean of that face's and the opposite one's. The interface energy is against the bulk semiconductor and the strained contact, whose strain energy is the learned potential's, at the chemical potentials given, which are in the middle of any range that is left free, and against the pure element for any added atoms. That with no reservoir has each cell at the potentials that favour it least, of those that the two crystals allow. A relaxation has settled once its forces are under 0.12 eV/Å and the next step promises under 0.03 eV, or once they are under 0.35 eV/Å and two steps have gained under 0.03 eV.", "check_against_measurements": {"summary": "This method failed its comparison with measurements on such contacts. Against 8 published barriers of cleanly laid or reacted contacts on bare 6H-SiC, it was 0.39 eV off (root mean square), and 0.18 eV too high on average. Seven more, on oxygen-covered 3C-SiC, were 0.71 eV too low. Over all 15, the difference between two contacts was 0.51 eV off, which is worse than the 0.41 eV of predicting none, and had the right sign in only 12 of 23 pairs that differ by 0.2 eV or more. Most compounds, and interface energies, are unchecked. The calculated gaps are 0.11 to 0.14 eV under the measured ones in Hara's thesis (Kyoto University). So these values are this method's, and aren't known to be a real contact's.", "properties": {}}, "notes": ["on this polar face the barrier is rough, as the potential's slope in the semiconductor's middle is followed in a straight line to the face", "every interface is clean and at 0 K; the search lets the outer 3 to 4 Å of each crystal mix, which for a reactive metal can take up most or all of the contact, as that may be only 11 Å thick", "the search is short and can miss the lowest arrangement, and the barriers have no image lowering or band bending", "the k-mesh is shifted to leave out the zone's centre, so states at a band's very edge aren't sampled; a negative barrier means that the Fermi level lies in the band, and its size is rough", "VASP supplied the band edges' small steps from the k-mesh to the true extrema, and the spin–orbit shift", "the search could add or remove outer atoms, so the element that meets the contact needn't be the one that usually ends this face"], "electron_barrier_eV": 1.1, "hole_barrier_eV": 2.03, "hse06_band_gap_eV": 3.14, "interface_energy_J_per_m2": 0.6, "interface_energy_with_no_reservoir_J_per_m2": 0.98, "values_are": "means over the cells", "cells_without_a_result": 0, "barrier_standard_error_eV": 0.19, "barrier_standard_error_is": "from the 0.27 eV by which such a contact's cells usually scatter", "chemical_potentials_against_the_elements_eV": {"Si": -0.36, "C": -0.36, "Hf": -0.24, "Ni": -0.48}, "cells": [{"contact_face": "(110)", "contact_strains_percent": [2.4, 1.8], "area_angstrom2": 24.6, "formula": "C24Hf11Ni7Si26", "electron_barrier_eV": 1.05, "hole_barrier_eV": 2.09, "interface_energy_J_per_m2": 0.57, "rough_electron_barrier_at_the_opposite_face_eV": 2.08, "k_mesh": [6, 6, 1], "largest_force_eV_per_angstrom": 0.112, "relaxation_settled": true, "thickest_mixed_layer_angstrom": 0.0, "contact_atoms": 18, "contact_atoms_over_3.6_angstrom_from_the_semiconductors": 11, "structure_from_the_learned_potential": {"lattice_angstrom": [[0.0, 5.327, 0.0], [-4.614, -2.664, 0.0], [1.691, -1.78, 34.181]], "species": ["Hf", "Hf", "Ni", "Ni", "Hf", "Si", "Si", "C", "C", "C", "Si", "Si", "Si", "C", "C", "C", "Si", "Si", "Si", "C", "C", "C", "Si", "Si", "Si", "C", "C", "C", "Si", "Si", "Si", "C", "C", "C", "Si", "Si", "Si", "C", "C", "C", "Si", "Si", "Si", "C", "C", "C", "Si", "Si", "Si", "C", "C", "C", "Si", "Si", "Si", "Ni", "Hf", "Hf", "Hf", "Ni", "Ni", "Hf", "Hf", "Hf", "Hf", "Ni", "Ni", "Hf"], "cartesian_positions_angstrom": [[-4.571, 1.772, -13.051], [-3.066, -0.887, -12.284], [-0.848, 3.045, -11.157], [-0.839, 0.496, -11.156], [-3.097, 1.776, -10.221], [-1.825, -0.889, -9.702], [-4.356, -0.89, -9.691], [-3.074, 1.776, -7.926], [-1.554, -0.893, -7.838], [-4.6, -0.894, -7.827], [-4.592, 0.902, -7.266], [-1.56, 0.901, -7.264], [-3.075, 3.512, -7.224], [-1.54, 0.89, -5.358], [-3.075, -1.782, -5.336], [-4.612, 0.891, -5.359], [-4.615, -0.887, -4.73], [-1.536, 4.44, -4.729], [-3.076, 1.772, -4.724], [-4.614, -0.888, -2.836], [-1.538, 4.44, -2.836], [-3.076, 1.776, -2.836], [-3.076, 0.0, -2.205], [0.0, 0.0, -2.205], [-1.538, 2.664, -2.205], [-3.076, 0.0, -0.312], [0.0, 0.0, -0.312], [-1.538, 2.664, -0.312], [-4.614, -0.888, 0.312], [-1.538, 4.44, 0.312], [-3.076, 1.776, 0.312], [-4.614, -0.888, 2.199], [-1.538, 4.44, 2.199], [-3.076, 1.776, 2.199], [-1.538, 0.888, 2.83], [-3.076, -1.776, 2.83], [-4.614, 0.888, 2.83], [-1.536, 0.889, 4.731], [-3.076, -1.775, 4.731], [-4.613, 0.891, 4.731], [-4.613, -0.883, 5.346], [-1.54, 4.439, 5.346], [-3.072, 1.775, 5.347], [-1.542, 4.439, 7.247], [-4.613, -0.881, 7.247], [-3.071, 1.775, 7.247], [-4.613, 2.666, 7.847], [-1.538, 2.666, 7.874], [-3.075, 0.002, 7.874], [-4.616, 2.664, 9.703], [-1.54, 2.664, 9.805], [-3.078, -0.0, 9.806], [-3.086, 1.782, 10.392], [-4.616, -0.899, 10.395], [-1.529, 4.445, 10.394], [-4.608, 2.667, 11.853], [-1.529, 2.668, 12.642], [-3.087, 0.004, 12.639], [0.003, 5.324, 14.234], [-2.305, 3.994, 14.848], [-2.297, 1.328, 14.85], [0.002, 2.663, 15.626], [-1.511, -0.006, 17.128], [-3.075, 2.658, 17.106], [0.105, 2.661, 18.599], [-2.118, 1.425, 19.313], [-2.123, 3.887, 19.311], [0.186, 5.322, 20.447]]}, "structure_relaxed_in_r2scan": {"lattice_angstrom": [[0.0, 5.327, 0.0], [-4.614, -2.664, 0.0], [1.867, -1.79, 34.153]], "species": ["Hf", "Hf", "Ni", "Ni", "Hf", "Si", "Si", "C", "C", "C", "Si", "Si", "Si", "C", "C", "C", "Si", "Si", "Si", "C", "C", "C", "Si", "Si", "Si", "C", "C", "C", "Si", "Si", "Si", "C", "C", "C", "Si", "Si", "Si", "C", "C", "C", "Si", "Si", "Si", "C", "C", "C", "Si", "Si", "Si", "C", "C", "C", "Si", "Si", "Si", "Ni", "Hf", "Hf", "Hf", "Ni", "Ni", "Hf", "Hf", "Hf", "Hf", "Ni", "Ni", "Hf"], "cartesian_positions_angstrom": [[-4.617, 1.771, -13.03], [-3.053, -0.891, -12.315], [-0.835, 3.034, -11.149], [-0.833, 0.509, -11.149], [-3.079, 1.771, -10.236], [-1.787, -0.894, -9.706], [-4.362, -0.892, -9.687], [-3.066, 1.776, -7.934], [-1.544, -0.892, -7.842], [-4.584, -0.894, -7.829], [-4.584, 0.9, -7.268], [-1.55, 0.9, -7.268], [-3.063, 3.515, -7.224], [-1.534, 0.891, -5.355], [-3.07, -1.78, -5.33], [-4.605, 0.895, -5.355], [-4.612, -0.884, -4.735], [-1.53, 4.442, -4.733], [-3.069, 1.774, -4.727], [-4.614, -0.888, -2.836], [-1.538, 4.44, -2.836], [-3.076, 1.776, -2.836], [-3.076, 0.0, -2.205], [0.0, 0.0, -2.205], [-1.538, 2.664, -2.205], [-3.076, 0.0, -0.312], [0.0, 0.0, -0.312], [-1.538, 2.664, -0.312], [-4.614, -0.888, 0.312], [-1.538, 4.44, 0.312], [-3.076, 1.776, 0.312], [-4.614, -0.888, 2.199], [-1.538, 4.44, 2.199], [-3.076, 1.776, 2.199], [-1.538, 0.888, 2.83], [-3.076, -1.776, 2.83], [-4.614, 0.888, 2.83], [-1.538, 0.888, 4.728], [-3.077, -1.776, 4.728], [-4.614, 0.89, 4.728], [-4.614, -0.885, 5.348], [-1.541, 4.439, 5.349], [-3.074, 1.775, 5.349], [-1.545, 4.436, 7.242], [-4.615, -0.882, 7.241], [-3.074, 1.774, 7.242], [-4.617, 2.664, 7.853], [-1.539, 2.663, 7.878], [-3.078, 0.001, 7.876], [-4.62, 2.665, 9.705], [-1.542, 2.664, 9.79], [-3.08, 0.001, 9.788], [-3.082, 1.777, 10.398], [-4.618, -0.888, 10.41], [-1.543, 4.441, 10.403], [-4.614, 2.65, 11.843], [-1.538, 2.674, 12.629], [-3.097, 0.009, 12.643], [-0.031, 5.33, 14.232], [-2.335, 3.986, 14.847], [-2.335, 1.341, 14.851], [-0.05, 2.669, 15.647], [-1.618, -0.014, 17.096], [-3.166, 2.635, 17.116], [0.128, 2.642, 18.657], [-2.036, 1.394, 19.287], [-2.045, 3.892, 19.283], [0.34, 5.31, 20.457]]}}, {"contact_face": "(100)", "contact_strains_percent": [1.8, -3.5], "area_angstrom2": 32.8, "formula": "C36Hf18Ni8Si38", "electron_barrier_eV": 1.16, "hole_barrier_eV": 1.98, "interface_energy_J_per_m2": 0.63, "rough_electron_barrier_at_the_opposite_face_eV": 2.09, "k_mesh": [6, 4, 1], "largest_force_eV_per_angstrom": 0.04, "relaxation_settled": true, "thickest_mixed_layer_angstrom": 0.0, "contact_atoms": 26, "contact_atoms_over_3.6_angstrom_from_the_semiconductors": 16, "structure_from_the_learned_potential": {"lattice_angstrom": [[0.0, 5.327, 0.0], [-6.152, 0.0, 0.0], [0.008, 0.03, 37.897]], "species": ["Hf", "Hf", "Hf", "Hf", "Ni", "Ni", "Hf", "Hf", "Si", "Si", "C", "C", "C", "C", "Si", "Si", "Si", "Si", "C", "C", "C", "C", "Si", "Si", "Si", "Si", "C", "C", "C", "C", "Si", "Si", "Si", "Si", "C", "C", "C", "C", "Si", "Si", "Si", "Si", "C", "C", "C", "C", "Si", "Si", "Si", "Si", "C", "C", "C", "C", "Si", "Si", "Si", "Si", "C", "C", "C", "C", "Si", "Si", "Si", "Si", "C", "C", "C", "C", "Si", "Si", "Si", "Si", "C", "C", "C", "C", "Si", "Si", "Si", "Si", "Hf", "Hf", "Hf", "Hf", "Ni", "Ni", "Hf", "Hf", "Hf", "Hf", "Ni", "Ni", "Hf", "Hf", "Hf", "Hf", "Ni", "Ni"], "cartesian_positions_angstrom": [[-1.796, 0.019, -15.984], [-5.892, 2.682, -15.982], [-4.846, 0.022, -14.826], [-2.843, 2.687, -14.826], [-0.767, 4.014, -13.736], [-0.771, 1.352, -13.735], [-2.81, 0.021, -12.605], [-4.883, 2.686, -12.608], [-5.789, 0.021, -12.247], [-1.902, 2.686, -12.245], [-3.059, 5.324, -10.388], [-4.634, 2.66, -10.39], [-1.567, 2.663, -10.371], [-6.126, 5.326, -10.372], [-3.115, 1.761, -9.78], [-4.579, 4.424, -9.78], [-1.538, 4.448, -9.772], [-0.004, 1.784, -9.772], [-1.531, 4.439, -7.876], [-0.009, 1.775, -7.876], [-3.083, 1.774, -7.875], [-4.609, 4.437, -7.874], [-3.073, 3.549, -7.247], [-4.618, 0.885, -7.247], [-1.544, 0.887, -7.248], [-6.147, 3.55, -7.248], [-6.15, 3.551, -5.349], [-1.539, 0.888, -5.349], [-3.073, 3.551, -5.348], [-4.616, 0.887, -5.348], [-4.613, 4.438, -4.728], [-6.152, 1.775, -4.728], [-1.537, 4.439, -4.728], [-3.077, 1.774, -4.728], [-4.614, 4.44, -2.836], [-6.152, 1.776, -2.836], [-1.538, 4.44, -2.836], [-3.076, 1.776, -2.836], [-3.076, 5.327, -2.205], [-4.614, 2.664, -2.205], [0.0, 0.0, -2.205], [-1.538, 2.664, -2.205], [-3.076, 5.327, -0.312], [-4.614, 2.664, -0.312], [0.0, 0.0, -0.312], [-1.538, 2.664, -0.312], [-4.614, 4.44, 0.312], [-6.152, 1.776, 0.312], [-1.538, 4.44, 0.312], [-3.076, 1.776, 0.312], [-4.614, 4.44, 2.199], [-6.152, 1.776, 2.199], [-1.538, 4.44, 2.199], [-3.076, 1.776, 2.199], [-6.152, 3.552, 2.83], [-1.538, 0.888, 2.83], [-3.076, 3.552, 2.83], [-4.614, 0.888, 2.83], [-6.149, 3.557, 4.732], [-1.54, 0.893, 4.731], [-3.077, 3.55, 4.732], [-4.612, 0.887, 4.731], [-4.609, 4.439, 5.354], [-6.148, 1.78, 5.341], [-1.541, 4.444, 5.341], [-3.081, 1.775, 5.354], [-1.54, 4.444, 7.233], [-6.146, 1.78, 7.233], [-3.082, 1.773, 7.26], [-4.605, 4.437, 7.26], [-1.533, 2.668, 7.839], [-0.003, 5.332, 7.843], [-4.622, 2.662, 7.896], [-3.065, 5.325, 7.896], [-1.527, 2.669, 9.718], [-0.016, 5.334, 9.726], [-3.054, 5.327, 9.82], [-4.64, 2.664, 9.82], [-3.037, 1.817, 10.372], [-4.653, 4.48, 10.373], [-1.477, 4.396, 10.419], [-0.065, 1.738, 10.42], [-3.024, 0.01, 12.407], [-4.658, 2.673, 12.408], [-6.043, 5.329, 12.864], [-1.643, 2.665, 12.893], [-3.853, 1.354, 14.465], [-3.834, 4.023, 14.465], [-1.714, 0.062, 15.33], [-5.959, 2.724, 15.339], [-2.795, 2.715, 16.506], [-4.876, 0.047, 16.517], [-0.76, 4.047, 17.538], [-0.76, 1.383, 17.539], [-4.877, 2.716, 18.667], [-2.789, 0.051, 18.668], [-5.869, 0.054, 19.768], [-1.797, 2.715, 19.765], [-3.833, 1.382, 20.869], [-3.835, 4.045, 20.87]]}, "structure_relaxed_in_r2scan": {"lattice_angstrom": [[0.0, 5.327, 0.0], [-6.152, 0.0, 0.0], [0.003, 0.027, 37.838]], "species": ["Hf", "Hf", "Hf", "Hf", "Ni", "Ni", "Hf", "Hf", "Si", "Si", "C", "C", "C", "C", "Si", "Si", "Si", "Si", "C", "C", "C", "C", "Si", "Si", "Si", "Si", "C", "C", "C", "C", "Si", "Si", "Si", "Si", "C", "C", "C", "C", "Si", "Si", "Si", "Si", "C", "C", "C", "C", "Si", "Si", "Si", "Si", "C", "C", "C", "C", "Si", "Si", "Si", "Si", "C", "C", "C", "C", "Si", "Si", "Si", "Si", "C", "C", "C", "C", "Si", "Si", "Si", "Si", "C", "C", "C", "C", "Si", "Si", "Si", "Si", "Hf", "Hf", "Hf", "Hf", "Ni", "Ni", "Hf", "Hf", "Hf", "Hf", "Ni", "Ni", "Hf", "Hf", "Hf", "Hf", "Ni", "Ni"], "cartesian_positions_angstrom": [[-1.748, 0.018, -15.962], [-5.938, 2.681, -15.962], [-4.829, 0.013, -14.806], [-2.859, 2.678, -14.806], [-0.771, 4.014, -13.742], [-0.766, 1.35, -13.742], [-2.797, 0.017, -12.624], [-4.892, 2.68, -12.624], [-5.836, 0.017, -12.234], [-1.853, 2.68, -12.234], [-3.058, 5.332, -10.405], [-4.63, 2.668, -10.405], [-1.562, 2.669, -10.362], [-6.127, 5.333, -10.363], [-3.109, 1.766, -9.778], [-4.58, 4.429, -9.778], [-1.538, 4.453, -9.769], [0.001, 1.789, -9.77], [-1.531, 4.442, -7.874], [-0.006, 1.778, -7.874], [-3.083, 1.776, -7.874], [-4.607, 4.438, -7.874], [-3.073, 3.55, -7.247], [-4.616, 0.885, -7.248], [-1.543, 0.889, -7.249], [-6.146, 3.553, -7.248], [-6.151, 3.55, -5.348], [-1.538, 0.887, -5.35], [-3.074, 3.55, -5.347], [-4.615, 0.886, -5.349], [-4.613, 4.439, -4.729], [-6.152, 1.775, -4.728], [-1.537, 4.44, -4.728], [-3.076, 1.775, -4.729], [-4.614, 4.44, -2.836], [-6.152, 1.776, -2.836], [-1.538, 4.44, -2.836], [-3.076, 1.776, -2.836], [-3.076, 5.327, -2.205], [-4.614, 2.664, -2.205], [0.0, 0.0, -2.205], [-1.538, 2.664, -2.205], [-3.076, 5.327, -0.312], [-4.614, 2.664, -0.312], [0.0, 0.0, -0.312], [-1.538, 2.664, -0.312], [-4.614, 4.44, 0.312], [-6.152, 1.776, 0.312], [-1.538, 4.44, 0.312], [-3.076, 1.776, 0.312], [-4.614, 4.44, 2.199], [-6.152, 1.776, 2.199], [-1.538, 4.44, 2.199], [-3.076, 1.776, 2.199], [-6.152, 3.552, 2.83], [-1.538, 0.888, 2.83], [-3.076, 3.552, 2.83], [-4.614, 0.888, 2.83], [-6.15, 3.553, 4.73], [-1.539, 0.89, 4.73], [-3.077, 3.545, 4.728], [-4.612, 0.883, 4.728], [-4.608, 4.436, 5.355], [-6.146, 1.778, 5.343], [-1.543, 4.441, 5.342], [-3.08, 1.772, 5.357], [-1.545, 4.442, 7.229], [-6.144, 1.778, 7.23], [-3.083, 1.771, 7.261], [-4.607, 4.436, 7.259], [-1.53, 2.666, 7.839], [-0.007, 5.329, 7.84], [-4.622, 2.662, 7.9], [-3.068, 5.325, 7.9], [-1.517, 2.66, 9.705], [-0.021, 5.324, 9.706], [-3.05, 5.332, 9.829], [-4.639, 2.668, 9.829], [-3.024, 1.828, 10.388], [-4.666, 4.492, 10.388], [-1.468, 4.377, 10.444], [-0.07, 1.714, 10.444], [-3.042, 0.017, 12.398], [-4.648, 2.681, 12.398], [-6.02, 5.362, 12.945], [-1.67, 2.699, 12.949], [-3.846, 1.369, 14.452], [-3.845, 4.035, 14.451], [-1.735, 0.053, 15.312], [-5.95, 2.717, 15.313], [-2.784, 2.712, 16.492], [-4.897, 0.048, 16.499], [-0.763, 4.045, 17.523], [-0.768, 1.382, 17.523], [-4.897, 2.71, 18.656], [-2.781, 0.047, 18.658], [-5.862, 0.047, 19.723], [-1.815, 2.71, 19.723], [-3.839, 1.379, 20.842], [-3.84, 4.042, 20.842]]}}], "notes_on_the_results": {"notes": ["the search could add or remove atoms at the chemical potentials given, as if from a reservoir, and the interface energy includes what that gained; had the two crystals been their only source, with pure elements left over, the same cells would give 0.98 J/m², or less if those elements reacted in turn"]}, "run_times": ["structure search with the learned potential PET-MAD, 3 runs (68 to 137 atoms): 430 to 933 s each on 16 vCPUs (AMD EPYC).", "r²SCAN relaxation in our DFT code, 2 runs (68 to 100 atoms): 80 to 136 s each on 16 vCPUs (AMD EPYC).", "r²SCAN single point in our DFT code (68 atoms): 171 s on 16 vCPUs (AMD EPYC).", "r²SCAN single point in our DFT code (100 atoms): 93 s on 16 vCPUs (AMD EPYC)."]}